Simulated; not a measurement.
{"fragment": "CHCHCHCHCH", "formula": "C5H5", "face": "Co(0001)", "about": "Part of a network of reactions for the thermal atomic layer deposition of Co on itself. The slab was cut from the crystal at rev-vdW-DF2's lattice (a = 2.478, c = 4.003 Å), and is 6.0 Å thick, with its lowest 50% of atoms held. It's a magnet in rev-vdW-DF2, with up to 1.7 μB on an atom, and the learned potentials that proposed its structures take no spin. In rev-vdW-DF2's tests of this slab with Cl, CO and an adatom, a finer k-mesh than the energies' moved an energy of adsorption by up to 0.02 eV (1.2%), a wider cell (where the site was the same) by 0.01 eV (0.7%), and more held layers by 0.02 eV (0.9%), where the percentages are of those energies' mean size. r²SCAN+rVV10 makes the clean slab a stronger magnet than rev-vdW-DF2 does (1.80 μB an atom against 1.67), and can stand apart on it: counted from CH₄ and H₂, it puts a C atom 0.67 eV higher, against at most 0.13 on the pure metals without spin.", "method": "Plane-wave PAW DFT. rev-vdW-DF2 made the structures and vibrations, from starts that learned potentials proposed, and r²SCAN+rVV10, optB88-vdW and RPBE are single points on those structures. optB88-vdW is close kin to rev-vdW-DF2, so their agreement shows little, and RPBE has no dispersion, so it binds large fragments too weakly. A star marks what is adsorbed. Each fragment is alone in its cell on a clean face, where a film that grows is crowded and rough. Energies are electronic, with no zero-point energy unless they say so. The slab is Co64, with its lowest 32 atoms held, in a cell of 0.85 nm² by 22.5 Å, with a dipole correction. Its k-mesh is 2×2 shifted for structures and 3×3 shifted for energies, which are extrapolated from a Gaussian smearing of 0.2 eV. Each energy had a search for lower electronic states. rev-vdW-DF2's also tested for a magnet, and the other methods have spin only where it found one. Free molecules and solids were relaxed in rev-vdW-DF2 too, in cells and meshes of their own, and each method has one cutoff for them and the slab. Atoms count as bonded within 1.22 times the sum of their covalent radii plus 0.1 Å, and hollows of different stacking aren't told apart. Wavenumbers are with the slab held still, so by the reduced mass the stretch of a bond to one of its atoms is too low, by up to about half where that atom is much the lighter.", "search": "The learned potential PET-MAD relaxed 112 starts, which were made by docking it at random sites. It then tried 96 changes to the lowest. Another learned potential relaxed 144 more starts. DFT relaxed 5 of the proposed structures.", "known_errors": ["Against 9 binding energies of H, O and small molecules on Ru, Rh and Ir, derived from measurements, the mean absolute error was 0.33 eV (29% of the mean size) in rev-vdW-DF2, 0.49 (43%) in r²SCAN+rVV10, 0.33 (29%) in optB88-vdW and 0.29 (25%) in RPBE. In rev-vdW-DF2, all of them were too strong. RPBE's error is mostly that of NH₃ and two alkanes, which it binds too weakly or not at all. In rev-vdW-DF2, 7 differences between them of over 0.2 eV (0.61 on average) were 25% off, and 100% had the right sign. So rev-vdW-DF2 missed our pass mark (0.2 eV and 25%, with differences under 50% off and 85% right in sign). Trends between faces are barely tested. No measured case had a halogen, a precursor or a large ligand, or was on Mo or a compound.", "A random 75 early fragments were searched again, about three times as hard and from another seed. In rev-vdW-DF2 that found a state over 0.1 eV lower (3% of a mean formation energy) in 6 of them, by at most 0.8 eV. The larger ones among them had had about 50 to 65 starts on PET-MAD, where later ones have 112."], "first_starts_that_became_something_else_on_PET-MAD": {"(Cp)*": 8, "CHCHCHCCH* + H*": 4, "CHCHCHCH* + CH*": 1}, "formation_energy_eV": {"reaction": "5 CH4(g) → CHCHCHCHCH* + 7.5 H2(g)", "rev-vdW-DF2": 4.51, "r²SCAN+rVV10": 5.12, "optB88-vdW": 4.73, "RPBE": 6.73, "range": "2.22 eV, 42% of their mean size (0.61 eV without RPBE)", "signs": "agree"}, "in_rev-vdW-DF2": {"bonded": "C to 3 Co (×3); C to 1 Co (×2); H to 1 Co", "bonds_to_the_slab_Å": {"C1–Co(s)": [1.94, 2.06, 2.09], "C3–Co(s)": [2.06], "C5–Co(s)": [2.15, 2.31, 2.31], "H6–Co(s)": [1.78], "C7–Co(s)": [2.06], "C9–Co(s)": [1.94, 2.05, 2.09]}, "own_bonds_Å": {"C1–C3": 1.43, "C3–C5": 1.45, "C5–H6": 1.15, "C5–C7": 1.45, "C7–C9": 1.43}, "bader_charge_e": -1.1, "bader_charges_e": {"C1": -0.43, "C3": -0.1, "C5": -0.2, "C7": -0.1, "C9": -0.43}, "work_function_eV": {"clean": 5.21, "with_it": 4.43}, "d_band_centre_of_the_bonded_atoms_when_clean_eV": -1.39, "moment_of_the_cell_μB": {"clean": 106.89, "with_it": 104.51}, "largest_move_of_a_slab_atom_Å": 0.09, "wavenumbers_cm-1": "175 187 257 312 327 392 413 416 462 522 572 696 709 816 839 942 980 1068 1098 1153 1174 1192 1229 1334 1380 2384 2678 2681 3008 3010", "poses_and_their_eV_above_it_on_the_structures_mesh": [["C to 3 Co (×3); C to 1 Co (×2); H to 1 Co", 0.0], ["C to 3 Co (×2); H to 1 Co (×2); C to 1 Co (×2)", 0.02], ["C to 3 Co (×3); C to 1 Co (×2); H to 1 Co", 0.04], ["C to 3 Co (×2); C to 1 Co (×2); C to 2 Co", 0.06], ["C to 3 Co (×3); C to 1 Co (×2)", 0.24]], "structure_Å": "C1 0.00 0.00 1.46; H2 -0.12 1.01 1.96; C3 1.00 -0.80 2.08; H4 1.69 -0.38 2.83; C5 1.13 -2.20 1.73; H6 0.13 -2.78 1.74; C7 2.28 -3.01 2.08; H8 2.99 -2.63 2.83; C9 2.48 -4.28 1.46; H10 3.30 -4.88 1.96; Co(s) -1.18 -0.64 0.07; Co(s) 0.12 1.51 0.03; Co(s) 1.38 -0.62 0.06; Co(s) 0.08 -2.82 -0.03; Co(s) 2.63 -2.78 0.07; Co(s) 1.34 -4.99 0.07; Co(s) 3.85 -4.94 0.02"}, "run_times": ["a search for a fragment's poses with the learned potential PET-MAD (74 atoms): 495 s on 16 vCPUs (AMD EPYC).", "relaxations with a learned potential, and not DFT (74 atoms): 13 s on one shared H100.", "rev-vdW-DF2 relaxation of a slab, 6 runs (64 to 74 atoms): 82 to 225 s each on 16 vCPUs (AMD EPYC, Intel Xeon).", "rev-vdW-DF2 single point on a slab, with a search for lower electronic states, 4 runs (64 to 74 atoms): 138 to 294 s each on 16 vCPUs (AMD EPYC, Intel Xeon).", "r²SCAN+rVV10 single point on a slab, with a search for lower electronic states, 2 runs (64 to 74 atoms): 241 to 846 s each on 16 vCPUs (AMD EPYC, Intel Xeon).", "optB88-vdW single point on a slab, with a search for lower electronic states, 2 runs (64 to 74 atoms): 225 to 277 s each on 16 vCPUs (AMD EPYC, Intel Xeon).", "RPBE single point on a slab, with a search for lower electronic states, 2 runs (64 to 74 atoms): 124 to 131 s each on 16 vCPUs (AMD EPYC).", "rev-vdW-DF2 force constants of an adsorbate by finite differences in the DFT code, 2 runs (74 atoms): 610 to 1,018 s each on 16 vCPUs (AMD EPYC, Intel Xeon)."]}